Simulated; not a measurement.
{"formula": "IrPdGa2", "space_group": "P4/mmm", "property": "plasma frequency and Fermi velocity", "method": {"name": "r²SCAN", "program": "The DFT code and BoltzTraP2 26.3.1", "known_error": "In our tests on 28 metals, its plasma frequencies missed the measured ones by 13% in the median and were mostly too high, most of all in the magnets Fe and FeSn, at 1.7 and 2.6 times the measured."}, "notes": ["BoltzTraP2 interpolated the bands from 324 irreducible k-points. The sums over the Fermi surface are at 300 K, without spin–orbit coupling. The plasma frequency is Drude's, unscreened. All electrons are taken to have one mean free path λ, which isn't calculated. Correlations that make electrons heavier are left out."], "values": {"plasma_frequency_eV": 6.24, "rms_fermi_velocity_1e5_m_per_s": 8.9, "resistivity_times_mean_free_path_1e-16_ohm_m2": 11.9, "lowest_plasma_frequency_eV": 5.5, "highest_plasma_frequency_eV": 7.49, "resistivity_times_mean_free_path_along_best_axis_1e-16_ohm_m2": 9.17, "resistivity_times_mean_free_path_along_worst_axis_1e-16_ohm_m2": 14.0}, "structure": {"cell": {"a": 2.902, "c": 6.768}, "sites": [["Ir", "1a", 0, 0, 0], ["Pd", "1b", 0, 0, 0.5], ["Ga", "2h", 0.5, 0.5, 0.2416]], "relaxed_in": "r²SCAN", "starting_structure": "a calculated one from the Alexandria database"}, "ground_state": {"method": "r²SCAN", "program": "dft", "energy_above_hull_meV_per_atom": 46, "magnetic_order": "none"}, "notes_on_the_results": {"notes": ["The plasma frequency is 5.50 eV in the ab plane and 7.49 along c, with a root mean square of 6.24. On their own k-mesh, these sums have 0.27 states per eV and atom at the Fermi level.", "The resistivity times λ is 14.0 × 10⁻¹⁶ Ω m² in the ab plane and 9.17 along c, with a harmonic mean of 11.9."]}, "run_times": {"this_property": ["r²SCAN single point with band energies, 3 runs (4 atoms, 768 k-points): from 7 s (bands at 126 k-points) to 13 s (bands at 320 k-points) on 4 vCPUs (AMD EPYC), summing to 29 s.", "BoltzTraP2, band interpolation and Boltzmann transport, 2 runs (4 atoms, 5 bands): 9 s (126 irreducible k-points) and 9 s (324 irreducible k-points) on 4 vCPUs (AMD EPYC).", "Together these used 3.1 vCPU-minutes."]}}